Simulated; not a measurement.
{"formula": "Ca2FeRh2", "space_group": "Immm", "property": "altermagnetism and spin splitting", "method": {"name": "r²SCAN", "program": "dft", "known_error": "Its classing of a given order agreed with a second analysis for all 137 antiferromagnets in our tests, so it is as sure as the calculated order and structure."}, "notes": ["The remaining notes are on the crystal's structure and ground state.", "r²SCAN puts the magnetic metals Cr, Fe and Co too low in energy beside many of their compounds, so one that has been made can seem unstable, most of all where that element is among its competing phases.", "A non-collinear magnetic order, of which none was calculated, may be lower.", "r²SCAN can give a metal moments that are too large, or that the real one lacks, and can choose the wrong order."], "values": {"is_altermagnet": false, "largest_spin_moment_within_a_sphere_μB": 3.1}, "structure": {"cell": {"a": 3.983, "b": 5.611, "c": 8.927}, "sites": [["Ca", "4i", 0, 0, 0.2932], ["Fe", "2b", 0, 0.5, 0.5], ["Rh", "4g", 0, 0.2633, 0]], "relaxed_in": "r²SCAN", "starting_structure": "a calculated one from the Alexandria database"}, "ground_state": {"method": "r²SCAN", "program": "dft", "energy_above_hull_meV_per_atom": 19, "magnetic_order": "antiferromagnetic"}, "notes_on_the_results": {"notes": ["In the calculated order, spins are opposed in all of the Fe–Fe pairs at 3.98 Å and in all at 5.61 Å. The real crystal's pattern can be another.", "It isn't an altermagnet, since a translation takes one spin's atoms to the other's, which makes the two spins' bands the same at every k-point. None of the orders that were searched is one."]}}